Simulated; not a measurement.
{"formula": "RbUO3Cl", "space_group": "P2_1/m", "property": "surface energy and band edges", "of": {"face": "(0 0 1)", "termination": "Cl, with RbO at 1.44 Å beneath it as cut"}, "method": {"name": "r²SCAN on a slab, with HSE06 for the band edges that are marked so", "program": "dft", "known_error": "In our tests on ten faces, ionisation energies were on average 0.4 eV off in HSE06 and 0.8 in r²SCAN, and up to 1.1 and 1.7 too low (MgO), and seven faces' affinities 0.3 and 0.4 eV off on average, and up to 0.9 and 1.2; the surface energy is untested."}, "notes": ["The cut breaks 13.1 Rb–Cl (3.46 Å) bonds per nm², for the two new faces together.", "The slab is bare and stoichiometric. A learned potential (PET-OMat) chose its cut and starting positions, from which r²SCAN relaxed it, with its middle held. A reconstruction may have been missed.", "The remaining notes are on the crystal's structure and ground state.", "Where empty 5f levels set the gap, that in r²SCAN can be far narrower than a hybrid functional's, and we haven't tested it against measurement.", "With spin–orbit coupling a gap in r²SCAN is usually too narrow, so it needn't be nearer the real one than the gap without."], "caution": "Some of these results are doubtful; see the notes after them.", "values": {"surface_energy_J_per_m2": 0.11, "ionisation_energy_eV": 7.1, "electron_affinity_eV": 5.0, "ionisation_energy_hse06_eV": 8.0, "electron_affinity_hse06_eV": 4.18, "gap_at_face_eV": 2.1, "tensile_surface_stress_averaged_over_directions_N_per_m": 0.4, "outer_atoms_move_out_from_slab_middle_A": {"Cl": -0.12}}, "structure": {"cell": {"a": 7.4, "b": 4.121, "c": 8.642, "beta": 104.7}, "sites": [["Rb", "2e", 0.1429, 0.25, 0.249], ["U", "2e", 0.3813, 0.25, 0.8252], ["O", "2e", 0.1594, 0.25, 0.8821], ["O", "2e", 0.5517, 0.25, 0.0845], ["O", "2e", 0.5918, 0.25, 0.7542], ["Cl", "2e", 0.78, 0.25, 0.4196]], "relaxed_in": "r²SCAN", "starting_structure": "a measured one from the Crystallography Open Database", "slab": {"atoms": 36, "thickness_A": 25.1, "surface_cell": {"a": 4.12, "b": 7.4, "gamma": 90.0}}}, "ground_state": {"method": "r²SCAN", "program": "dft", "energy_above_hull_meV_per_atom": 0, "magnetic_order": "none"}, "notes_on_the_results": {"notes": ["The face is weakly bound and r²SCAN lacks long-range dispersion forces, so its surface energy may be too low.", "The band edges in HSE06 rest on its gap for the crystal, of 3.81 eV. Spin–orbit coupling, which is left out, may narrow this gap, as it does those of UO₃'s forms by 0.4 to 1.0 eV (Wei et al., 2025). Without it, HSE06's gaps for four of those are 0.3 to 1.3 eV wider than the measured ones. A uranyl group also absorbs light from about 2.5 eV (Skrodzki et al., 2018, Sci. Rep. 8, 11629), by an excitation within the group, which a band gap leaves out.", "The values leave out spin–orbit coupling, which takes the crystal's gap from 2.10 to 1.66 eV, and can move both band edges."]}, "run_times": {"this_property": ["The learned potential PET-OMat, first guess at the structure, which DFT may not use (12 atoms): 9 s on 4 vCPUs (AMD EPYC).", "The learned potential PET-OMat, screening and relaxations of candidate slabs, 3 runs (at most 128 atoms): from 1.7 min (1 face) to 6.8 min (14 faces) on 16 vCPUs (AMD EPYC), summing to 11 min.", "r²SCAN relaxation in a fixed cell, 6 runs (cell with vacuum): from 19 s (36 atoms, 8 k-points, 7 steps) to 56 s (60 atoms, 8 k-points, 7 steps) on 16 vCPUs (AMD EPYC), summing to 3.1 min.", "r²SCAN single point, 8 runs: from 10 s (12 atoms, 45 k-points) to 30 s (36 atoms, 3 k-points, cell with vacuum) on 4 vCPUs (AMD EPYC), summing to 2.6 min.", "r²SCAN single point, 4 runs (cell with vacuum): from 17 s (36 atoms, 15 k-points) to 33 s (60 atoms, 10 k-points) on 16 vCPUs (AMD EPYC), summing to 85 s.", "r²SCAN single point with band energies, 3 runs (cell with vacuum): from 17 s (36 atoms, 15 k-points, bands at 26 k-points) to 69 s (60 atoms, 10 k-points, bands at 21 k-points) on 16 vCPUs (AMD EPYC), summing to 1.8 min.", "r²SCAN single point with band energies, 2 runs (12 atoms, bands at 1 k-point): 10 s (45 k-points) and 11 s (48 k-points) on 4 vCPUs (AMD EPYC).", "HSE06 single point with band energies (12 atoms, 48 k-points, bands at 1 k-point): 79 s on 16 vCPUs (AMD EPYC).", "HSE06 single point, 3 runs (cell with vacuum): from 2.3 min (24 atoms, 6 k-points) to 4.5 min (36 atoms, 3 k-points) on 16 vCPUs (AMD EPYC), summing to 9.3 min.", "Together these used 7.6 vCPU-hours.", "These runs were for 3 cuts of its faces together."]}}